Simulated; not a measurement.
{"formula": "LiAgMnI4", "space_group": "I-4", "property": "band gap", "method": {"name": "HSE06, without phonons or spin–orbit coupling, but for the values that name the coupling", "program": "dft", "known_error": "We have no test on such magnets, and in our tests on 44 magnetic insulators of 3d metals HSE06 missed the measured gap by 0.7 eV on average."}, "notes": ["Excitations within a partly filled d shell can absorb light far below this gap.", "That is with the moments along c, and is only an estimate, since a magnet's band edges may be other states in the two methods.", "The remaining notes are on the crystal's structure and ground state.", "r²SCAN+U+rVV10 can choose the wrong magnetic order, or give one to a crystal that really has none."], "caution": "The crystal's structure or ground state is in some doubt; see the notes after the results.", "values": {"band_gap_eV": 3.81, "gap_type": "direct", "valence_top_at": "Γ", "conduction_bottom_at": "Γ", "least_direct_gap_eV": 3.81, "band_gap_with_spin_orbit_eV": 3.54, "sizes_of_the_largest_moments_within_atomic_spheres_μB": {"Mn": 4.54}}, "structure": {"cell": {"a": 6.331, "c": 12.41}, "sites": [["Li", "2a", 0, 0, 0], ["Ag", "2b", 0, 0, 0.5], ["Mn", "2c", 0, 0.5, 0.25], ["I", "8g", 0.2513, 0.2359, 0.1329]], "relaxed_in": "r²SCAN+U+rVV10 (U = 1.7 eV on Mn)", "starting_structure": "a calculated one from the Alexandria database"}, "ground_state": {"method": "r²SCAN+U+rVV10", "program": "dft", "energy_above_hull_meV_per_atom": 33, "band_gap_eV": 3.15, "band_gap_with_spin_orbit_eV": 2.88, "magnetic_order": "ferromagnetic", "kind_of_order_is_decided_in_this_method": false}, "notes_on_the_results": {"notes": ["Both edges belong to the majority spin.", "The gap with spin–orbit coupling is HSE06's, less the 0.27 eV that the coupling takes from the gap in r²SCAN+U+rVV10 on this structure.", "The remaining notes are on the crystal's structure and ground state.", "The magnetic order is undecided, since the lowest states are too close to rank with confidence.", "The gap depends on the order: in r²SCAN+U+rVV10 and on the same k-points, another state, with opposed spins and no net moment, has a gap that is 0.27 eV wider."]}, "run_times": {"this_property": ["HSE06 single point with band energies (7 atoms, 3×3×3 k-mesh, bands at 4 k-points, spin-polarised): 78 s on 16 vCPUs (Intel Xeon)."]}}